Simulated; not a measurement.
{"formula": "ZnGeP2", "space_group": "P-4m2", "property": "lattice thermal conductivity", "of": {"temperature_K": 600}, "method": {"name": "the phonons' Boltzmann equation with three-phonon, four-phonon and isotope scattering, and wave-like tunnelling between branches, on forces from r²SCAN", "program": "The DFT code, phono3py 4.13 and FourPhonon 1.3, with our own scripts for the force constants", "known_error": "In our test of r²SCAN near 300 K on 44 crystals that are bonded in three dimensions, it lay typically 13% above single crystals' measured values and 50% above polycrystals', and one in ten was off by a factor of 2."}, "notes": ["The crystal is taken as perfectly ordered, and any mixing of its elements on one kind of site, as in a solid solution, would usually lower the conductivity, and greatly if their masses differ widely.", "The conductivity is a mean over directions, for the perfect lattice as it is at 0 K, whether or not that survives to this temperature.", "The force constants were fitted to the forces in 128 randomly displaced supercells, with Born charges found by perturbation theory with r²SCAN.", "The strongest bonds set the cubic forces' share, which says little of a loosely held atom.", "The carriers' medians are weighted by the heat that each mode carries, and that of the free path needn't be the product of the other two. These medians follow whichever modes still carry the heat, so more scattering can raise them.", "Branches are counted from the lowest at each wavevector.", "The phonons' mesh has 3,757 wavevectors, and a listed mode's share of the heat is that of all its equivalent wavevectors together. The modes nearest Γ also stand for the longer waves that the mesh misses, so their shares, and those of the lowest frequencies, depend on the mesh. The four-phonon rates are sampled at random, so the lifetime and share of a mode that is scattered mostly that way can be far off.", "The grains' walls are taken to scatter every phonon. The values by axis within one grain have the bulk crystal's tunnelling.", "Wavevectors q are in the reciprocal axes of the conventional cell."], "caution": "The crystal's structure or ground state is in some doubt; see the notes after the results.", "values": {"conductivity_W_per_m_K": 23, "conductivity_by_axis_W_per_m_K": {"a": 24, "b": 24, "c": 20}, "isotopically_pure_conductivity_W_per_m_K": 24, "conductivity_in_100_nm_grains_W_per_m_K": 9.9, "conductivity_by_axis_within_one_100_nm_grain_W_per_m_K": {"a": 11, "b": 11, "c": 8.2}, "frequency_below_which_heat_is_carried_in_100_nm_grains_cm-1": {"50%": 86, "90%": 155}, "percent_of_heat_by_the_lowest_three_branches_in_100_nm_grains": 76, "lattice_thermal_diffusivity_mm2_per_s": 11, "isochoric_heat_capacity_MJ_per_m3_K": 2.02, "heat_carriers": {"median_free_path_nm": 190, "median_speed_km_per_s": 3.1, "median_lifetime_ps": 59, "percent_of_heat_capacity_that_carries_half_the_heat": 1.2}, "frequency_below_which_heat_is_carried_cm-1": {"50%": 65, "90%": 115}, "percent_of_heat_by_frequency_cm-1": {"0 to 20": 3, "20 to 40": 13, "40 to 60": 25, "60 to 80": 28, "80 to 100": 14, "100 to 120": 8, "120 to 140": 3, "140 to 160": 2, "over 160": 4}, "percent_of_heat_by_branch": {"1": 32, "2": 29, "3": 27, "4": 4, "5": 6, "6": 1, "7 to 12": 1}, "modes_that_carry_the_most_heat": [{"branch": 1, "at": "q = (1/17, 0, 0)", "equivalent_wavevectors": 4, "frequency_cm-1": 15, "speed_km_per_s": 2.8, "lifetime_ps": 600, "percent_of_heat": 2.3}, {"branch": 3, "at": "q = (1/17, 0, 1/13)", "equivalent_wavevectors": 8, "frequency_cm-1": 45, "speed_km_per_s": 6.4, "lifetime_ps": 68, "percent_of_heat": 2.2}, {"branch": 3, "at": "q = (1/17, 1/17, 1/13)", "equivalent_wavevectors": 8, "frequency_cm-1": 53, "speed_km_per_s": 5.8, "lifetime_ps": 88, "percent_of_heat": 2.1}, {"branch": 3, "at": "q = (1/17, 0, 0)", "equivalent_wavevectors": 4, "frequency_cm-1": 33, "speed_km_per_s": 6.2, "lifetime_ps": 110, "percent_of_heat": 2.0}, {"branch": 3, "at": "q = (1/17, 1/17, 0)", "equivalent_wavevectors": 4, "frequency_cm-1": 41, "speed_km_per_s": 5.6, "lifetime_ps": 160, "percent_of_heat": 2.0}, {"branch": 3, "at": "q = (2/17, 1/17, 1/13)", "equivalent_wavevectors": 16, "frequency_cm-1": 75, "speed_km_per_s": 5.7, "lifetime_ps": 46, "percent_of_heat": 1.8}, {"branch": 3, "at": "q = (1/17, 0, 2/13)", "equivalent_wavevectors": 8, "frequency_cm-1": 65, "speed_km_per_s": 5.9, "lifetime_ps": 81, "percent_of_heat": 1.7}, {"branch": 1, "at": "q = (1/17, 0, 1/13)", "equivalent_wavevectors": 8, "frequency_cm-1": 22, "speed_km_per_s": 3.1, "lifetime_ps": 220, "percent_of_heat": 1.7}], "heat_capacity_weighted_anharmonic_linewidth_percent_of_frequency": 1.4, "cubic_forces_at_classical_thermal_displacements_percent_of_harmonic": 22, "four_phonon_percent_of_heat_carrying_phonons_scattering": 21, "tunnelling_percent_of_conductivity": 0}, "structure": {"cell": {"a": 3.806, "c": 5.483}, "sites": [["Zn", "1a", 0, 0, 0], ["Ge", "1c", 0.5, 0.5, 0.5], ["P", "2g", 0, 0.5, 0.247]], "relaxed_in": "r²SCAN", "starting_structure": "a calculated one from the Materials Project"}, "ground_state": {"method": "r²SCAN", "program": "dft", "energy_above_hull_meV_per_atom": 28, "magnetic_order": "none"}, "notes_on_the_results": {"notes": ["The conductivity would be 30% higher without four-phonon scattering, and 1% lower in the relaxation-time approximation.", "Our own correction for the longest sound waves, which phono3py's mesh samples poorly, gives 8% of the conductivity.", "By the fitted force constants, the lowest optical mode at Γ is 100 cm⁻¹, moving the atoms mostly perpendicular to c, with 43% of its kinetic energy on Zn, 36% on Ge and 21% on P; and the lowest mode of the waves that double the cell, at R, is 72 cm⁻¹, moving the atoms mostly perpendicular to c, with 75% of its kinetic energy on Zn and 25% on P.", "A separate calculation of its harmonic spectrum, by frozen waves, found no imaginary mode at its own wavevectors.", "The remaining notes are on the crystal's structure and ground state.", "The crystal lies 28 meV per atom above another structure of this formula, a measured one (COD 2310649) in space group I-42d.", "In r²SCAN, a gap as narrow as this crystal's is often half the real one, or less."]}, "run_times": {"this_property": ["Drawing of randomly displaced supercells: 1 s on 4 vCPUs (AMD EPYC).", "r²SCAN single point, 124 runs: from 9 s (16 atoms, 18 k-points) to 31 s (28 atoms, 18 k-points) on 4 vCPUs (AMD EPYC), summing to 37 min.", "r²SCAN single point, 8 runs: from 7 s (28 atoms, 20 k-points) to 20 s (32 atoms, 3×3×3 k-mesh) on 16 vCPUs (AMD EPYC), summing to 1.7 min.", "r²SCAN DFPT permittivity and Born charges with their ground state (4 atoms, 490 k-points, further k-points of its own for the field's response): 62 s on 4 vCPUs (AMD EPYC).", "phono3py and FourPhonon, phonon Boltzmann transport with three-phonon scattering and randomly sampled four-phonon processes, after a fit of force constants to given forces (4 atoms, 3,757 three-phonon q-points): 2.7 min on 16 vCPUs (AMD EPYC).", "Together these used 3.7 vCPU-hours."]}}